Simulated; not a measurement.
{"material": "amorphous Sc₂Si₂O₇ on GaN", "family": "amorphous insulators on GaN and silicon carbide", "design": {"channel": "GaN", "host": "Si", "guest": "Sc", "share": 0.5, "nitrogen": 0}, "what": "band alignment of amorphous Sc₂Si₂O₇ on GaN(0001)", "method": "The line-up is the mean of 10 stacks in r²SCAN, and the insulator's edges are the median of 6 vibrating cells in dielectric-dependent PBE0. All were quenched with the learned potential PET-MAD. The channel's edges are HSE06's, with spin–orbit coupling. The code is our DFT code, but for the channel's lattice and spin–orbit shift and the permittivity, which are VASP's. The interfaces are abrupt, with no interlayer. A stack has a gap if r²SCAN gives it over 0.3 eV at its one k-point. The others are averaged in, and the barriers are unsound if they are the majority. The optical permittivity is from r²SCAN in VASP.", "check_against_measurements": {"summary": "Barriers for holes were compared with 18 photoemission values from three groups, mostly of simple oxides on GaN. A change of insulator within one group's values was 0.63 eV off, against 1.03 eV for predicting no change, but among the metal oxides alone it was hardly better than predicting no change. Barriers for electrons failed the same check (1.6 eV off, no better than no change), and oxynitrides, the interface's own dipole and the other properties are unchecked.", "properties": {"barrier for holes": {"bar": "missed, with an error in a change of 0.63 eV, where 0.5 was allowed and predicting no change gives 1.03", "least_change_taken_as_resolved": "0.65 eV"}}, "failed": {"barrier for electrons": "an error in a change of 1.63 eV, against a bar of 0.50 and 1.60 for predicting no change"}}, "known_limit": "Against 12 measured cases on GaN and SiC, ten of this method's conduction edges were within about 0.8 eV, as often high as low. MgO's was about 3 eV too low, and that of an oxide of Al and Ti 1.5 eV too high. So a change in the barrier for electrons between insulators was no better than predicting none.", "caveats": ["By our own rule, a cell is partly crystallised if its cations' strongest Bragg peak is over half a perfect crystal's. Glassy ones have 0.15 to 0.4 of it, and some lie between.", "The hybrid's gaps of these glasses can miss those of real films by about 2 eV either way. Silica's is 9.9 eV against a measured 8.9 (Afanas'ev and Stesmans, 2000), and MgO's barriers on GaN are 2.3 eV for holes and 0.1 for electrons, against a measured 1.2 and 2.8 (Supardan and colleagues, 2019)."], "against_photoemission": "This very pair wasn't compared. In the check's SiO₂ on GaN, the barrier for holes is within 0.1 eV of the median of 2 series of measurements (whose values span 1.2 eV). This design may miss by another amount.", "percent_of_stacks_with_a_gap": 100.0, "channel_gap_ev": 3.154, "values": {"electron_barrier_ev": 2.729, "hole_barrier_ev": 1.577, "insulator_gap_ev": 7.46, "density_g_cm3": 2.704, "optical_permittivity": 2.813}, "standard_errors_of_sampling": {"electron_barrier_ev": 0.139, "hole_barrier_ev": 0.149, "insulator_gap_ev": 0.111, "density_g_cm3": 0.018, "optical_permittivity": 0.021}, "partly_crystallised_but_counted_with_the_rest": {"stacks": "0 of 10", "cells_of_the_glass": "0 of 6"}, "definitions": "The barrier for holes is the channel's valence edge less the insulator's, and that for electrons is the insulator's conduction edge less the channel's. By our own rule, the glass's valence edge passes over one filled level for every 20 anions, which in oxides usually puts it 0.2 to 0.7 eV under the highest, and with nitrogen can put it further. Its conduction edge passes over up to as many empty levels that are spread over fewer than ten atoms.", "run_times": ["r²SCAN and HSE06 on the channel's crystal in our DFT code (4 atoms): 11 s on 16 vCPUs (Intel Xeon).", "melt, quench and vibrations of the glass with PET-MAD, 6 runs (110 atoms): 1,724 to 2,504 s each on 4 vCPUs (AMD EPYC).", "r²SCAN relaxation of the glass in our DFT code, 6 runs (110 atoms): 144 to 370 s each on 16 vCPUs (AMD EPYC, Intel Xeon).", "levels of the glass in our DFT code, once with HSE06 and twice with dielectric-dependent PBE0, 6 runs (110 atoms): 204 to 1,012 s each on 16 vCPUs (AMD EPYC).", "melt and quench of the insulator on the channel with PET-MAD, 10 runs (298 atoms): 1,475 to 3,353 s each on 16 vCPUs (AMD EPYC).", "r²SCAN relaxation of the stack in our DFT code, 10 runs (388 atoms): 315 to 712 s each on 16 vCPUs (AMD EPYC, Intel Xeon)."]}